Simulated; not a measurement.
{"formula": "CuSbSe2", "space_group": "Pnma", "property": "doping limits", "method": {"name": "r²SCAN+rVV10 supercells of the charged native defects, at one k-point, corrected for their size, and set against HSE06's band edges", "program": "VASP 6.6.1, with our DFT code for the band edges and the permittivity, and pydefect 0.10.1 for the correction", "known_error": "Where two crystals' limits differed by 0.75 eV or more, the one with the lower value had reached the higher measured carrier density in 26 of 26 p-type pairs, mostly against three oxides, and 36 of 47 n-type ones, and in wide gaps the limits can be too hopeful by 0.7 eV or more."}, "notes": ["The limits are from vacancies of Cu, Sb and Se; interstitial Cu, Sb and Se; the antisites Se on Cu, Se on Sb, Cu on Se, Sb on Cu, Cu on Sb and Sb on Se. Net charges are in brackets, with any spin. With its electrons paired, each is taken at its usual charges, or, if it has none, at growing charges of both signs, up to one that is too great for it, and beyond 4 only as far as its ions' full charges lead. Unpaired electrons are tried where one of those states has a level for them. A listed state needn't be the defect's stable one anywhere in the gap, and at a high charge may include carriers that the host traps beside it. The supercell has 64 atoms, and its images lie 10.2 Å apart. There, at one mean-value k-point, away from Γ, VASP relaxed 48 defect structures with PBEsol, and then, with r²SCAN+rVV10, each defect's best at each charge that it held. A relaxation stops, often at its first step in the second functional, once it is predicted to gain under 4 meV more in the first or 8 meV in the second, and that gain is counted. One that runs out of steps may have up to 50 meV left. The size correction (after Kumagai and Oba) uses a static permittivity of 16 to 55 by axis.", "A limit is the Fermi level at which the first of these native defects costs nothing, and says nothing of whether a dopant dissolves or is shallow.", "The remaining notes are on the crystal's structure and ground state.", "r²SCAN+rVV10 puts Cu's and Ag's filled d levels too high, so such a compound's gap is typically 0.6 to 1.1 eV too narrow, and can close."], "structure": {"cell": {"a": 6.347, "b": 3.969, "c": 14.923}, "sites": [["Cu", "4c", 0.2462, 0.25, 0.1716], ["Sb", "4c", 0.2749, 0.25, 0.9404], ["Se", "4c", 0.1213, 0.25, 0.3236], ["Se", "4c", 0.3756, 0.25, 0.5972]], "relaxed_in": "r²SCAN+rVV10", "starting_structure": "a calculated one from the Materials Project"}, "values": {"host_band_gap_eV": 1.21, "p_type_limit_above_valence_band_eV": -0.23, "n_type_limit_below_conduction_band_eV": 0.51, "growth_for_these_limits": "the best for each doping"}, "ground_state": {"method": "r²SCAN+rVV10", "program": "our DFT code", "energy_above_hull_meV_per_atom": 0, "magnetic_order": "none"}, "notes_on_the_results": {"notes": ["Aligned by the mean electrostatic potential, HSE06's valence-band top lies 0.41 eV below r²SCAN+rVV10's, and its conduction-band bottom 0.09 eV above r²SCAN+rVV10's, whose gap is 0.70 eV with the supercell's settings. These values leave out spin–orbit coupling, which narrows the ground state's gap by 0.04 eV. The chemical potentials are bounded by the crystal's competing phases, calculated in our DFT code with r²SCAN+rVV10 at 0 K. Any lower form of its own formula is ignored.", "p-type limit: −0.23 eV, counted from the valence-band top into the gap, and so inside the band. Only with the Fermi level there would interstitial Sb (3+) cost nothing. By HSE06's edges that is too near the edge to tell whether p-type doping is hindered. This is in the growth that favours p-type doping most, with chemical potentials, counted from the elements at 0 K, of −0.14 eV for Cu, −0.34 eV for Sb and −0.25 eV for Se, in equilibrium with solid Cu₃Se₂ from the Materials Project and solid Sb₂Se₃ from the Materials Project.", "In that growth, with the Fermi level at the valence-band top, the formation energies, in the order in which the donors would pin it, are 0.68 eV for interstitial Sb (3+), 0.33 eV for interstitial Cu (+), 0.94 eV for Sb on Cu (2+), 1.04 eV for the Se vacancy (2+), 0.98 eV for Se on Sb (+), 1.60 eV for Se on Cu (+) and 1.65 eV for Cu on Se (+). Interstitial Sb (3+) has 4 Cu at 2.67 to 3.07 Å and 6 Se at 2.81 to 3.12 Å.", "n-type limit: 0.51 eV, counted from the conduction-band bottom into the gap. With the Fermi level there, the Cu vacancy (−) costs nothing. This is in the growth that favours n-type doping most, with chemical potentials, counted from the elements at 0 K, of 0.00 eV for Cu, 0.00 eV for Sb and −0.49 eV for Se, in equilibrium with elemental Cu and elemental Sb.", "In that growth, with the Fermi level at the conduction-band bottom, the formation energies, in the order in which the acceptors would pin it, are −0.51 eV for the Cu vacancy (−), −0.79 eV for Cu on Sb (2−), −0.84 eV for the Sb vacancy (3−), 0.01 eV for Sb on Se (−), 0.88 eV for Cu on Se (4−, spin 1/2), 0.25 eV for Cu on Sb (−, spin 1/2), 0.88 eV for Cu on Se (3−), 1.49 eV for interstitial Se (2−), 1.46 eV for Cu on Se (−) and 2.35 eV for interstitial Se (−, spin 1/2). Around the Cu vacancy (−), its 4 nearest Se (at first 2.40 Å away) move about 0.05 Å inwards.", "Interstitial Sb (5+), interstitial Sb (4+), Se on Cu (3+), Se on Cu (2+), Cu on Se (3+), Cu on Se (2+), Sb on Cu (4+) and Sb on Cu (3+) are left out, since each doesn't hold that charge here, and takes electrons from the valence band or from distant atoms. The Se vacancy (2−) and the Se vacancy (−) are left out, since each doesn't hold that charge here, and gives electrons to the conduction band or to distant atoms. Whether a defect holds a charge was tested only in PBEsol or r²SCAN, so a state that is left out might be held with the Fermi level between r²SCAN's band edge and HSE06's. The p-type limit lies beyond r²SCAN's own band edge, so such a state could pin the Fermi level sooner. A hole or an electron in a wide orbital that is made of a band's own states is taken to move with that band's edge from r²SCAN to HSE06. The formation energies above include that change, which is 0.41 eV for interstitial Se (−, spin 1/2), 0.09 eV for Cu on Se (4−, spin 1/2) and 0.41 eV for Cu on Sb (−, spin 1/2)."]}, "run_times": {"this_property": ["Our DFT code, r²SCAN single point, 2 runs (16 atoms): 11 s (24 k-points) and 31 s (112 k-points) on 4 vCPUs (AMD EPYC).", "Our DFT code, r²SCAN single point with band energies, 3 runs (16 atoms, 72 k-points): from 9 s (bands at 32 k-points) to 17 s (bands at 95 k-points) on 16 vCPUs (AMD EPYC), summing to 36 s.", "Our DFT code, r²SCAN single point with band energies, 2 runs (16 atoms): 22 s (72 k-points, bands at 6 k-points) and 24 s (64 k-points, bands at 4 k-points) on 4 vCPUs (AMD EPYC).", "Our DFT code, HSE06 single point with band energies (16 atoms, 64 k-points, bands at 3 k-points): 3.3 min on 32 vCPUs (AMD EPYC).", "Our DFT code, HSE06 single point (16 atoms, 64 k-points): 2.2 min on 32 vCPUs (AMD EPYC).", "Our DFT code, r²SCAN DFPT Γ-point phonons, permittivity and Born charges with their ground state (16 atoms, 72 k-points, 200-point k-mesh for the density and further k-points of its own for the field's response): 6.0 min on 16 vCPUs (AMD EPYC).", "pydefect, finite-size charge corrections, 65 runs: 2 to 3 s each on 4 vCPUs, summing to 2.9 min.", "Its runs, timed or not, include those on the perfect crystal, and any on an element, but not those behind its hull of competing phases."]}}